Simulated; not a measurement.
{"formula": "RbAgCu2I4", "space_group": "I222", "property": "band gap", "method": {"name": "HSE06, without phonons or spin–orbit coupling, but for the values that name the coupling", "program": "dft", "known_error": "In our tests on 80 compounds of Cu or Ag, HSE06 missed the measured gap by 0.35 eV on average, and was usually too narrow."}, "notes": ["The change that spin–orbit coupling makes to the gap is from HSE06 made self-consistent with it.", "Coordinates of k are in the reciprocal axes of the conventional cell.", "The remaining notes are on the crystal's structure and ground state.", "r²SCAN binds monovalent Cu in halides too weakly against divalent Cu and the metal, by 0.3 to 0.5 eV for each Cu atom in our tests against measurement. So it makes the real CuCl, CuBr and CuI unstable, and halides with less Cu too stable."], "structure": {"cell": {"a": 7.391, "b": 8.627, "c": 8.745}, "sites": [["Rb", "2a", 0, 0, 0], ["Ag", "2c", 0, 0, 0.5], ["Cu", "4j", 0, 0.5, 0.1435], ["I", "8k", 0.247, 0.1793, 0.3226]], "relaxed_in": "r²SCAN+rVV10", "starting_structure": "a calculated one from the Alexandria database"}, "values": {"band_gap_eV": 3.44, "gap_type": "indirect", "valence_top_at": "zone-boundary point k = (0, 0, 1)", "conduction_bottom_at": "Γ", "least_direct_gap_eV": 3.88, "least_direct_gap_at": "Γ", "band_gap_with_spin_orbit_eV": 3.4, "least_direct_gap_with_spin_orbit_eV": 3.72}, "ground_state": {"method": "r²SCAN+rVV10", "program": "dft", "energy_above_hull_meV_per_atom": 71, "band_gap_eV": 2.47, "band_gap_with_spin_orbit_eV": 2.45, "magnetic_order": "none"}, "run_times": {"this_property": ["HSE06 single point with band energies (8 atoms, 32 k-points, bands at 2 k-points): 17 s on 16 vCPUs (AMD EPYC).", "HSE06 single point (8 atoms, 16 k-points): 16 s on 16 vCPUs (Intel Xeon).", "HSE06+SOC single point (8 atoms, 16 k-points): 1.8 min on 16 vCPUs (Intel Xeon).", "Together these used 37 vCPU-minutes."]}}